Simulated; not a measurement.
{"material": "Pd₂Si on AlAs(110)", "family": "semiconductors under one contact", "design": {"semiconductor": "AlAs", "face": "(110)", "contact": "Pd2Si"}, "name": "Pd₂Si on AlAs(110)", "semiconductor": "AlAs", "semiconductor_face": "(110)", "contact": "Pd2Si", "contact_structure": "Fe₂P type", "contact_space_group": "P-62m", "spin": "none, so any magnetic order is left out", "terminating_element": null, "segregated_element": null, "method": "Periodic cells of alternating semiconductor and contact, each with two interfaces and its own orientation of the contact, which takes the strain. The learned potential PET-MAD chose each cell's endings and arrangement. Our DFT code then relaxed all but the semiconductor's middle in r²SCAN (PAW, 480 eV). A barrier joins r²SCAN's Fermi level to the bulk's HSE06 band edges through the electrostatic potential in that middle, with spin–orbit coupling in the valence edge. It and the interface energy are means of the cell's two interfaces. The interface energy is against the bulk semiconductor and the strained contact, whose strain energy is the learned potential's, at the chemical potentials given, which are in the middle of any range that is left free, and against the pure element for any added atoms. That with no reservoir has each cell at the potentials that favour it least, of those that the two crystals allow. A relaxation has settled once its forces are under 0.12 eV/Å and the next step promises under 0.03 eV, or once they are under 0.35 eV/Å and two steps have gained under 0.03 eV.", "check_against_measurements": {"summary": "The calculated electron barriers were compared with 84 published values, for cleanly laid metals and a few silicides on 16 semiconductors, and their difference between two semiconductors under one contact was 0.42 eV off (root mean square), or 0.38 eV without two partly finished cases. Diamond, SiC, GaN and ZnO were then set aside, as their barriers had been 0.6 to 1.2 eV off in separate checks of changing the contact, and on the other eleven it was 0.30 eV off, against 0.58 eV for predicting none, with barriers that were 0.16 eV too low on average, and nearly 0.4 eV on ZnS, ZnTe and CdTe. The difference between two contacts on one III–V crystal was worse than predicting none, and so was that between two nitrides or other such compounds on Si or Ge. On Ge, counting a later comparison, six of the seven contacts that were calculated under 0.35 eV measure 0.49 to 0.60. The ordered alloys, InAs, GaSb, AlSb, AlP, BP, BAs, BeTe, CdSe, the polar faces of CdS, compound contacts on any of these but Si and Ge, hole barriers, interface energies and the effect of changing the face are unchecked.", "properties": {"electron barrier": {"bar": "missed, with an error in a change of 0.42 eV, against a bar of 0.40 and 1.50 for predicting no change, once two partly finished cases are counted", "least_change_taken_as_resolved": "0.45 eV"}}, "failed": {"a barrier's change between two contacts on one III–V crystal": "an error in a change of 0.22 eV, against a bar of 0.40 and 0.17 for predicting no change", "a barrier's change between two nitrides or other such compounds on Si or Ge": "an error in a change of 0.36 eV, against a bar of 0.40 and 0.26 for predicting no change"}}, "notes": ["arsenic's chemical potential is against its layers as r²SCAN relaxed them, which lie much further apart than in grey arsenic", "every interface is clean and at 0 K; the search lets the outer 3 to 4 Å of each crystal mix, which for a reactive metal can take up most or all of the contact, as that may be only 11 Å thick", "the search is short and can miss the lowest arrangement, and the barriers have no image lowering or band bending", "the k-mesh is shifted to leave out the zone's centre, so states at a band's very edge aren't sampled; a negative barrier means that the Fermi level lies in the band, and its size is rough", "VASP supplied the band edges' small steps from the k-mesh to the true extrema, and the spin–orbit shift"], "electron_barrier_eV": 1.03, "hole_barrier_eV": 0.97, "hse06_band_gap_eV": 1.99, "interface_energy_J_per_m2": 1.04, "interface_energy_with_no_reservoir_J_per_m2": 1.52, "values_are": "means over the cells", "cells_without_a_result": 0, "barrier_standard_error_eV": 0.08, "barrier_standard_error_is": "from the 0.14 eV by which such a contact's cells usually scatter", "chemical_potentials_against_the_elements_eV": {"Al": -0.63, "As": -0.63, "Pd": -0.52, "Si": -1.04}, "cells": [{"contact_face": "(10-10)", "contact_strains_percent": [3.2, -2.5], "area_angstrom2": 113.9, "formula": "Al70As68Pd93Si40", "electron_barrier_eV": 0.98, "hole_barrier_eV": 1.01, "interface_energy_J_per_m2": 1.01, "k_mesh": [4, 2, 1], "largest_force_eV_per_angstrom": 0.027, "relaxation_settled": true, "thickest_mixed_layer_angstrom": 0.6, "contact_atoms": 133, "contact_atoms_over_3.6_angstrom_from_the_semiconductors": 92, "structure_from_the_learned_potential": {"lattice_angstrom": [[-8.028, 5.676, 0.0], [-4.014, -11.353, 0.0], [0.568, -6.471, 43.864]], "species": ["Pd", "Pd", "Pd", "Pd", "Pd", "Si", "Si", "Si", "Si", "Si", "Pd", "Pd", "Pd", "Pd", "Pd", "Pd", "Pd", "Pd", "Pd", "Al", "Pd", "Al", "Al", "Pd", "Al", "Al", "As", "Al", "As", "As", "As", "As", "As", "As", "Al", "As", "As", "Al", "Al", "As", "Al", "Al", "Al", "Al", "Al", "Al", "Al", "As", "As", "As", "As", "As", "Al", "As", "Al", "As", "Al", "As", "Al", "As", "Al", "As", "Al", "As", "Al", "As", "Al", "As", "Al", "As", "Al", "As", "Al", "As", "Al", "As", "Al", "As", "Al", "As", "Al", "As", "Al", "As", "Al", "As", "Al", "As", "Al", "As", "Al", "As", "Al", "As", "Al", "As", "Al", "As", "Al", "As", "Al", "As", "Al", "As", "Al", "As", "Al", "As", "Al", "As", "Al", "As", "Al", "As", "Al", "As", "Al", "As", "Al", "As", "Al", "As", "As", "As", "As", "As", "As", "Al", "Al", "Al", "Al", "Al", "Al", "Al", "Al", "As", "Al", "Al", "As", "As", "As", "As", "As", "As", "Al", "Al", "As", "Al", "As", "As", "Al", "Al", "Pd", "Al", "Al", "Pd", "As", "Al", "Al", "As", "As", "Pd", "Pd", "Pd", "Pd", "Pd", "Si", "Pd", "Pd", "Pd", "Pd", "Pd", "Pd", "Si", "Si", "Si", "Pd", "Si", "Pd", "Pd", "Pd", "Pd", "Pd", "Pd", "Pd", "Pd", "Si", "Si", "Si", "Si", "Si", "Pd", "Pd", "Pd", "Pd", "Pd", "Pd", "Pd", "Pd", "Pd", "Pd", "Si", "Si", "Si", "Si", "Si", "Pd", "Pd", "Pd", "Pd", "Pd", "Pd", "Pd", "Pd", "Pd", "Pd", "Si", "Si", "Si", "Si", "Si", "Pd", "Pd", "Pd", "Pd", "Pd", "Pd", "Pd", "Pd", "Pd", "Pd", "Si", "Si", "Si", "Si", "Si", "Pd", "Pd", "Pd", "Pd", "Pd", "Pd", "Pd", "Pd", "Pd", "Pd", "Si", "Si", "Si", "Si", "Si", "Pd", "Pd", "Pd", "Pd", "Pd", "Pd", "Pd", "Pd", "Pd", "Pd", "Si", "Si", "Si", "Si", "Si", "Pd", "Pd", "Pd", "Pd", "Pd"], "cartesian_positions_angstrom": [[-2.858, -0.779, -15.299], [-2.054, -3.956, -15.192], [-3.671, 2.821, -14.927], [-9.211, -2.005, -14.898], [-8.583, -5.048, -14.811], [-6.082, 2.294, -14.85], [-5.169, -1.235, -14.922], [-4.439, -4.57, -14.878], [-3.605, -8.031, -14.8], [-11.039, -5.382, -14.741], [-6.442, -3.187, -14.504], [-8.3, 3.812, -14.606], [-5.261, -9.958, -14.427], [-5.644, -6.615, -14.412], [-7.73, 0.569, -13.915], [-4.701, 0.668, -13.618], [-2.987, -5.907, -13.554], [-3.786, -2.822, -13.424], [-5.908, 4.217, -13.386], [-1.928, -0.577, -13.008], [-10.997, -3.676, -12.886], [-8.575, -3.427, -12.719], [-1.465, -3.708, -12.628], [-6.745, -5.056, -12.456], [-6.093, -8.874, -12.359], [-6.349, 1.952, -12.194], [-7.924, -7.247, -12.032], [-5.889, -2.61, -12.003], [-7.889, -1.141, -12.061], [-7.982, 3.96, -11.908], [-4.317, -7.188, -11.983], [-4.035, -0.925, -11.809], [-10.043, -4.212, -10.322], [-2.001, -4.275, -10.16], [-8.03, -5.629, -10.113], [-1.962, 1.44, -10.038], [-5.973, -4.189, -10.028], [-7.986, 5.681, -10.042], [-4.0, -5.675, -10.034], [-6.066, 1.393, -9.85], [-8.077, -0.036, -9.889], [-3.983, 0.14, -9.684], [-10.074, -2.918, -8.131], [-1.97, -2.89, -8.089], [-5.996, -8.485, -8.032], [-6.043, -2.821, -7.985], [-6.018, 2.927, -7.976], [-8.004, -7.048, -8.068], [-8.039, 4.28, -8.03], [-3.99, -7.097, -8.029], [-8.077, -1.497, -7.971], [-3.99, -1.501, -7.93], [-4.014, 0.0, -6.021], [-6.021, -4.257, -6.021], [-8.028, -5.676, -6.021], [-6.021, 1.419, -6.021], [0.0, 0.0, -6.021], [-2.007, -4.257, -6.021], [-4.014, -5.676, -6.021], [-6.021, -9.934, -6.021], [-8.028, 0.0, -6.021], [-10.034, -4.257, -6.021], [-6.021, -8.514, -4.014], [-4.014, -1.419, -4.014], [-6.021, -2.838, -4.014], [-8.028, -7.095, -4.014], [-10.034, -2.838, -4.014], [-8.028, 4.257, -4.014], [-2.007, -2.838, -4.014], [-4.014, -7.095, -4.014], [-6.021, 2.838, -4.014], [-8.028, -1.419, -4.014], [-4.014, -5.676, -2.007], [-2.007, 1.419, -2.007], [-4.014, 0.0, -2.007], [-6.021, -4.257, -2.007], [-8.028, 0.0, -2.007], [-10.034, -4.257, -2.007], [0.0, 0.0, -2.007], [-2.007, -4.257, -2.007], [-8.028, -5.676, -2.007], [-6.021, 1.419, -2.007], [-2.007, -2.838, 0.0], [-4.014, -7.095, 0.0], [-6.021, -8.514, 0.0], [-4.014, -1.419, 0.0], [-6.021, 2.838, 0.0], [-8.028, -1.419, 0.0], [-10.034, -2.838, 0.0], [-8.028, 4.257, 0.0], [-6.021, -2.838, 0.0], [-8.028, -7.095, 0.0], [0.0, 0.0, 2.007], [-2.007, -4.257, 2.007], [-4.014, -5.676, 2.007], [-2.007, 1.419, 2.007], [-8.028, -5.676, 2.007], [-6.021, 1.419, 2.007], [-8.028, 0.0, 2.007], [-10.034, -4.257, 2.007], [-4.014, 0.0, 2.007], [-6.021, -4.257, 2.007], [-10.034, -2.838, 4.014], [-8.028, 4.257, 4.014], [-2.007, -2.838, 4.014], [-4.014, -7.095, 4.014], [-6.021, -2.838, 4.014], [-8.028, -7.095, 4.014], [-6.021, 2.838, 4.014], [-8.028, -1.419, 4.014], [-6.021, -8.514, 4.014], [-4.014, -1.419, 4.014], [-8.028, 0.0, 6.021], [-10.034, -4.257, 6.021], [0.0, 0.0, 6.021], [-2.007, -4.257, 6.021], [-4.014, 0.0, 6.021], [-6.021, -4.257, 6.021], [-8.028, -5.676, 6.021], [-6.021, 1.419, 6.021], [-4.014, -5.676, 6.021], [-2.007, 1.419, 6.021], [-8.021, -7.1, 8.008], [-8.038, 4.23, 8.009], [-8.029, -1.441, 8.019], [-4.032, -1.411, 8.04], [-4.0, -7.086, 8.06], [-6.006, -8.492, 7.992], [-6.023, 2.843, 8.013], [-6.006, -2.856, 8.029], [-2.039, -2.843, 8.044], [-10.041, -2.862, 8.071], [-8.058, 0.093, 9.922], [-8.002, -5.655, 9.974], [-8.034, 5.647, 9.992], [-2.002, 1.361, 9.924], [-4.035, 0.021, 10.039], [-3.963, -5.706, 10.106], [-6.03, 1.463, 10.052], [-5.982, -4.256, 10.07], [-10.028, -4.306, 10.11], [-2.042, -4.2, 10.12], [-7.946, -7.188, 11.919], [-8.2, -1.301, 11.943], [-5.958, -8.636, 11.904], [-5.993, -2.6, 11.91], [-8.212, 4.28, 12.011], [-6.127, 2.989, 11.983], [-3.882, -7.336, 12.05], [-4.018, -1.177, 12.151], [-2.204, -2.892, 12.278], [-9.994, -3.329, 12.419], [-6.373, -0.603, 13.725], [-8.781, 0.366, 13.798], [-7.5, -5.75, 13.842], [-7.904, -2.992, 13.789], [-5.45, -4.033, 13.896], [-7.832, 5.496, 14.098], [-4.758, -6.465, 14.169], [-6.763, 1.832, 14.093], [-5.82, -9.639, 14.195], [-2.9, -4.098, 14.415], [-3.796, -0.076, 14.469], [-4.785, 3.264, 14.621], [-10.392, -1.397, 14.631], [-9.711, -4.84, 14.585], [-2.745, -1.968, 15.608], [-6.286, -7.653, 15.792], [-8.621, 2.394, 15.854], [-7.874, -0.969, 16.036], [-5.162, -2.341, 15.897], [-1.401, -0.053, 15.971], [-7.015, -4.422, 16.025], [-9.097, -2.988, 16.008], [-3.556, 1.582, 16.127], [-8.432, -6.352, 16.25], [-3.778, -9.116, 16.102], [-9.943, 0.359, 16.291], [-6.84, 4.534, 16.288], [-5.958, 1.036, 16.315], [-4.37, -5.733, 16.52], [-3.783, -0.491, 17.462], [-3.082, -3.528, 17.482], [-9.578, -4.714, 17.585], [-4.699, 3.112, 17.626], [-10.276, -1.618, 17.623], [-7.116, 2.618, 17.872], [-11.94, -5.217, 17.894], [-6.158, -0.912, 17.842], [-4.666, -7.65, 17.905], [-5.465, -3.986, 17.903], [-6.902, -6.191, 18.234], [-7.721, -2.792, 18.234], [-2.172, 1.764, 18.133], [-8.684, 0.629, 18.316], [-1.172, -1.68, 18.203], [-6.266, 4.647, 19.403], [-10.994, -3.383, 19.574], [-5.365, 1.108, 19.381], [-3.738, -5.586, 19.422], [-4.558, -2.2, 19.502], [-7.828, -8.129, 19.825], [-8.651, -4.718, 19.822], [-3.081, -0.143, 19.764], [-9.446, -1.366, 19.857], [-2.244, -3.498, 19.775], [-5.472, -7.741, 20.156], [-6.302, -4.278, 20.172], [-0.756, 0.275, 20.16], [-7.095, -0.922, 20.145], [-7.876, 2.5, 20.16], [-5.375, 2.968, 21.626], [-10.17, -5.03, 21.674], [-4.581, -0.408, 21.673], [-3.003, -7.207, 21.694], [-3.772, -3.84, 21.657], [-5.066, -5.846, 21.63], [-5.894, -2.426, 21.679], [-4.242, -9.265, 21.7], [-6.656, 0.954, 21.613], [-7.508, 4.367, 21.623], [-7.558, -6.323, 21.614], [-8.41, -2.879, 21.707], [-2.784, 1.663, 21.682], [-9.206, 0.508, 21.57], [-1.981, -1.751, 21.632], [-5.477, -7.714, 23.14], [-6.323, -4.32, 23.12], [-0.709, 0.239, 23.135], [-7.146, -0.829, 23.15], [-7.91, 2.474, 23.077], [-7.858, -8.115, 23.526], [-8.642, -4.807, 23.52], [-3.048, -0.207, 23.55], [-9.491, -1.274, 23.506], [-2.288, -3.546, 23.526], [-3.839, -5.558, 23.907], [-4.656, -2.208, 23.845], [-10.947, -3.412, 23.859], [-5.364, 1.19, 23.902], [-6.232, 4.537, 23.846], [-6.942, -6.235, 25.024], [-7.818, -2.802, 25.01], [-2.251, 1.754, 25.055], [-8.83, 0.692, 24.94], [-1.37, -1.712, 24.977], [-4.712, -7.527, 25.413], [-5.503, -4.113, 25.401], [-11.814, -5.407, 25.344], [-6.224, -0.775, 25.376], [-7.051, 2.586, 25.351], [-10.377, -1.444, 25.724], [-3.212, -3.588, 25.848], [-9.452, -4.988, 25.768], [-3.874, -0.42, 25.824], [-4.707, 3.137, 25.806], [-6.307, -7.755, 27.314], [-7.007, -4.535, 27.241], [-1.381, 0.02, 27.158], [-7.875, -0.853, 27.112], [-8.616, 2.364, 27.197], [-10.032, 0.458, 27.263], [-2.741, -1.852, 27.487], [-9.032, -3.001, 27.103], [-3.449, 1.479, 27.29], [-8.362, -6.499, 27.498], [-4.395, -5.707, 27.279], [-5.261, -2.24, 27.442], [-3.635, -9.199, 27.024], [-5.933, 1.083, 27.175], [-6.768, 4.427, 27.281]]}, "structure_relaxed_in_r2scan": {"lattice_angstrom": [[-8.028, 5.676, 0.0], [-4.014, -11.353, 0.0], [0.656, -6.468, 43.855]], "species": ["Pd", "Pd", "Pd", "Pd", "Pd", "Si", "Si", "Si", "Si", "Si", "Pd", "Pd", "Pd", "Pd", "Pd", "Pd", "Pd", "Pd", "Pd", "Al", "Pd", "Al", "Al", "Pd", "Al", "Al", "As", "Al", "As", "As", "As", "As", "As", "As", "Al", "As", "As", "Al", "Al", "As", "Al", "Al", "Al", "Al", "Al", "Al", "Al", "As", "As", "As", "As", "As", "Al", "As", "Al", "As", "Al", "As", "Al", "As", "Al", "As", "Al", "As", "Al", "As", "Al", "As", "Al", "As", "Al", "As", "Al", "As", "Al", "As", "Al", "As", "Al", "As", "Al", "As", "Al", "As", "Al", "As", "Al", "As", "Al", "As", "Al", "As", "Al", "As", "Al", "As", "Al", "As", "Al", "As", "Al", "As", "Al", "As", "Al", "As", "Al", "As", "Al", "As", "Al", "As", "Al", "As", "Al", "As", "Al", "As", "Al", "As", "Al", "As", "As", "As", "As", "As", "As", "Al", "Al", "Al", "Al", "Al", "Al", "Al", "Al", "As", "Al", "Al", "As", "As", "As", "As", "As", "As", "Al", "Al", "As", "Al", "As", "As", "Al", "Al", "Pd", "Al", "Al", "Pd", "As", "Al", "Al", "As", "As", "Pd", "Pd", "Pd", "Pd", "Pd", "Si", "Pd", "Pd", "Pd", "Pd", "Pd", "Pd", "Si", "Si", "Si", "Pd", "Si", "Pd", "Pd", "Pd", "Pd", "Pd", "Pd", "Pd", "Pd", "Si", "Si", "Si", "Si", "Si", "Pd", "Pd", "Pd", "Pd", "Pd", "Pd", "Pd", "Pd", "Pd", "Pd", "Si", "Si", "Si", "Si", "Si", "Pd", "Pd", "Pd", "Pd", "Pd", "Pd", "Pd", "Pd", "Pd", "Pd", "Si", "Si", "Si", "Si", "Si", "Pd", "Pd", "Pd", "Pd", "Pd", "Pd", "Pd", "Pd", "Pd", "Pd", "Si", "Si", "Si", "Si", "Si", "Pd", "Pd", "Pd", "Pd", "Pd", "Pd", "Pd", "Pd", "Pd", "Pd", "Si", "Si", "Si", "Si", "Si", "Pd", "Pd", "Pd", "Pd", "Pd", "Pd", "Pd", "Pd", "Pd", "Pd", "Si", "Si", "Si", "Si", "Si", "Pd", "Pd", "Pd", "Pd", "Pd"], "cartesian_positions_angstrom": [[-2.894, -0.778, -15.241], [-2.071, -3.987, -15.184], [-3.741, 2.842, -14.961], [-9.291, -1.982, -14.968], [-8.611, -5.065, -14.819], [-6.148, 2.287, -14.847], [-5.23, -1.228, -14.906], [-4.487, -4.56, -14.927], [-3.708, -7.996, -14.807], [-11.075, -5.415, -14.686], [-6.496, -3.168, -14.524], [-8.303, 3.775, -14.566], [-5.283, -9.936, -14.415], [-5.753, -6.558, -14.43], [-7.821, 0.539, -13.873], [-4.807, 0.692, -13.615], [-3.088, -5.955, -13.611], [-3.838, -2.892, -13.416], [-5.882, 4.153, -13.352], [-1.856, -0.545, -13.003], [-10.951, -3.629, -12.948], [-8.546, -3.316, -12.819], [-1.538, -3.714, -12.617], [-6.747, -4.983, -12.432], [-5.873, -8.921, -12.247], [-6.481, 1.9, -12.17], [-7.748, -7.298, -12.253], [-5.878, -2.555, -11.993], [-7.875, -1.115, -11.962], [-7.981, 3.929, -11.881], [-4.249, -7.148, -11.904], [-3.976, -0.918, -11.869], [-10.043, -4.232, -10.351], [-1.994, -4.244, -10.123], [-8.024, -5.664, -10.22], [-1.948, 1.401, -9.976], [-5.965, -4.208, -10.044], [-7.961, 5.656, -10.029], [-3.972, -5.653, -9.978], [-6.051, 1.384, -9.83], [-8.074, -0.002, -9.818], [-3.989, 0.104, -9.722], [-10.074, -2.944, -8.15], [-1.975, -2.87, -8.072], [-5.997, -8.476, -8.024], [-6.057, -2.83, -8.005], [-6.005, 2.926, -7.976], [-8.0, -7.033, -8.109], [-8.03, 4.27, -8.012], [-3.982, -7.104, -8.006], [-8.09, -1.512, -7.948], [-4.005, -1.501, -7.934], [-4.014, 0.0, -6.021], [-6.021, -4.257, -6.021], [-8.028, -5.676, -6.021], [-6.021, 1.419, -6.021], [0.0, 0.0, -6.021], [-2.007, -4.257, -6.021], [-4.014, -5.676, -6.021], [-6.021, -9.934, -6.021], [-8.028, 0.0, -6.021], [-10.034, -4.257, -6.021], [-6.021, -8.514, -4.014], [-4.014, -1.419, -4.014], [-6.021, -2.838, -4.014], [-8.028, -7.095, -4.014], [-10.034, -2.838, -4.014], [-8.028, 4.257, -4.014], [-2.007, -2.838, -4.014], [-4.014, -7.095, -4.014], [-6.021, 2.838, -4.014], [-8.028, -1.419, -4.014], [-4.014, -5.676, -2.007], [-2.007, 1.419, -2.007], [-4.014, 0.0, -2.007], [-6.021, -4.257, -2.007], [-8.028, 0.0, -2.007], [-10.034, -4.257, -2.007], [0.0, 0.0, -2.007], [-2.007, -4.257, -2.007], [-8.028, -5.676, -2.007], [-6.021, 1.419, -2.007], [-2.007, -2.838, 0.0], [-4.014, -7.095, 0.0], [-6.021, -8.514, 0.0], [-4.014, -1.419, 0.0], [-6.021, 2.838, 0.0], [-8.028, -1.419, 0.0], [-10.034, -2.838, 0.0], [-8.028, 4.257, 0.0], [-6.021, -2.838, 0.0], [-8.028, -7.095, 0.0], [0.0, 0.0, 2.007], [-2.007, -4.257, 2.007], [-4.014, -5.676, 2.007], [-2.007, 1.419, 2.007], [-8.028, -5.676, 2.007], [-6.021, 1.419, 2.007], [-8.028, 0.0, 2.007], [-10.034, -4.257, 2.007], [-4.014, 0.0, 2.007], [-6.021, -4.257, 2.007], [-10.034, -2.838, 4.014], [-8.028, 4.257, 4.014], [-2.007, -2.838, 4.014], [-4.014, -7.095, 4.014], [-6.021, -2.838, 4.014], [-8.028, -7.095, 4.014], [-6.021, 2.838, 4.014], [-8.028, -1.419, 4.014], [-6.021, -8.514, 4.014], [-4.014, -1.419, 4.014], [-8.028, 0.0, 6.021], [-10.034, -4.257, 6.021], [0.0, 0.0, 6.021], [-2.007, -4.257, 6.021], [-4.014, 0.0, 6.021], [-6.021, -4.257, 6.021], [-8.028, -5.676, 6.021], [-6.021, 1.419, 6.021], [-4.014, -5.676, 6.021], [-2.007, 1.419, 6.021], [-8.022, -7.095, 8.002], [-8.04, 4.232, 8.001], [-8.035, -1.424, 8.033], [-4.041, -1.407, 8.029], [-4.005, -7.074, 8.056], [-6.007, -8.487, 7.99], [-6.023, 2.853, 8.01], [-6.016, -2.848, 8.027], [-2.044, -2.836, 8.048], [-10.047, -2.852, 8.076], [-8.06, 0.124, 9.936], [-8.021, -5.644, 9.969], [-8.032, 5.639, 9.998], [-2.011, 1.342, 9.892], [-4.051, 0.015, 10.038], [-3.979, -5.691, 10.104], [-6.028, 1.485, 10.049], [-6.008, -4.242, 10.058], [-10.041, -4.286, 10.11], [-2.053, -4.181, 10.116], [-7.937, -7.172, 11.908], [-8.202, -1.245, 11.977], [-5.961, -8.623, 11.845], [-6.024, -2.58, 11.892], [-8.203, 4.283, 12.029], [-6.117, 2.99, 12.001], [-3.907, -7.332, 12.006], [-4.038, -1.2, 12.13], [-2.212, -2.88, 12.29], [-10.082, -3.369, 12.446], [-6.419, -0.582, 13.732], [-8.813, 0.423, 13.85], [-7.471, -5.764, 13.837], [-7.966, -2.96, 13.761], [-5.474, -4.016, 13.858], [-7.833, 5.604, 14.054], [-4.7, -6.381, 14.124], [-6.716, 1.83, 14.117], [-5.918, -9.662, 14.116], [-2.934, -4.077, 14.428], [-3.792, -0.098, 14.463], [-4.677, 3.094, 14.659], [-10.376, -1.389, 14.684], [-9.693, -4.837, 14.587], [-2.708, -1.96, 15.666], [-6.199, -7.704, 15.734], [-8.609, 2.35, 15.855], [-7.856, -0.986, 16.052], [-5.14, -2.354, 15.914], [-1.399, -0.005, 15.941], [-7.034, -4.398, 15.992], [-9.122, -3.004, 16.058], [-3.54, 1.518, 16.188], [-8.4, -6.406, 16.171], [-3.73, -9.151, 16.247], [-9.962, 0.377, 16.311], [-6.826, 4.499, 16.252], [-5.967, 1.004, 16.381], [-4.395, -5.699, 16.513], [-3.78, -0.509, 17.502], [-3.086, -3.52, 17.527], [-9.521, -4.804, 17.573], [-4.68, 3.111, 17.638], [-10.3, -1.576, 17.626], [-7.104, 2.611, 17.883], [-11.903, -5.282, 17.897], [-6.147, -0.963, 17.862], [-4.702, -7.609, 17.899], [-5.489, -3.944, 17.896], [-6.863, -6.193, 18.165], [-7.772, -2.8, 18.239], [-2.147, 1.749, 18.151], [-8.759, 0.65, 18.356], [-1.132, -1.695, 18.142], [-6.255, 4.647, 19.422], [-10.938, -3.412, 19.56], [-5.314, 1.101, 19.409], [-3.706, -5.576, 19.458], [-4.562, -2.203, 19.527], [-7.806, -8.142, 19.843], [-8.656, -4.736, 19.838], [-3.055, -0.179, 19.799], [-9.446, -1.362, 19.854], [-2.229, -3.483, 19.814], [-5.458, -7.739, 20.155], [-6.304, -4.289, 20.158], [-0.734, 0.245, 20.155], [-7.087, -0.924, 20.136], [-7.86, 2.509, 20.166], [-5.363, 2.968, 21.636], [-10.162, -5.03, 21.701], [-4.564, -0.43, 21.697], [-2.988, -7.234, 21.686], [-3.775, -3.814, 21.68], [-5.04, -5.84, 21.613], [-5.895, -2.437, 21.694], [-4.237, -9.279, 21.684], [-6.642, 0.944, 21.598], [-7.492, 4.361, 21.645], [-7.546, -6.325, 21.602], [-8.388, -2.892, 21.701], [-2.756, 1.648, 21.684], [-9.193, 0.497, 21.535], [-1.952, -1.766, 21.675], [-5.486, -7.701, 23.126], [-6.315, -4.339, 23.119], [-0.698, 0.236, 23.141], [-7.15, -0.836, 23.137], [-7.906, 2.456, 23.08], [-7.852, -8.135, 23.519], [-8.635, -4.805, 23.524], [-3.041, -0.207, 23.555], [-9.479, -1.289, 23.501], [-2.264, -3.589, 23.53], [-3.822, -5.576, 23.873], [-4.698, -2.213, 23.901], [-10.982, -3.389, 23.867], [-5.396, 1.183, 23.878], [-6.26, 4.532, 23.882], [-6.995, -6.25, 25.034], [-7.836, -2.79, 25.003], [-2.289, 1.769, 25.018], [-8.81, 0.679, 24.96], [-1.428, -1.717, 24.976], [-4.704, -7.521, 25.391], [-5.486, -4.17, 25.384], [-11.82, -5.386, 25.337], [-6.244, -0.777, 25.371], [-7.058, 2.568, 25.347], [-10.374, -1.429, 25.731], [-3.2, -3.658, 25.838], [-9.47, -4.951, 25.76], [-3.891, -0.377, 25.818], [-4.721, 3.078, 25.792], [-6.261, -7.777, 27.281], [-6.977, -4.495, 27.223], [-1.371, 0.058, 27.13], [-7.85, -0.899, 27.152], [-8.604, 2.378, 27.194], [-9.985, 0.442, 27.295], [-2.695, -1.861, 27.391], [-9.024, -3.004, 27.123], [-3.434, 1.484, 27.292], [-8.317, -6.493, 27.4], [-4.365, -5.728, 27.31], [-5.226, -2.218, 27.416], [-3.586, -9.179, 27.047], [-5.936, 1.046, 27.181], [-6.744, 4.429, 27.251]]}}, {"contact_face": "(10-10)", "contact_strains_percent": [5.0, -4.2], "area_angstrom2": 91.1, "formula": "Al56As54Pd64Si28", "electron_barrier_eV": 0.94, "hole_barrier_eV": 1.05, "interface_energy_J_per_m2": 1.03, "k_mesh": [4, 2, 1], "largest_force_eV_per_angstrom": 0.064, "relaxation_settled": true, "thickest_mixed_layer_angstrom": 0.3, "contact_atoms": 92, "contact_atoms_over_3.6_angstrom_from_the_semiconductors": 61, "structure_from_the_learned_potential": {"lattice_angstrom": [[4.014, 5.676, 0.0], [-12.041, 5.676, 0.0], [-5.908, 1.544, 41.605]], "species": ["Pd", "Pd", "Pd", "Pd", "Pd", "Pd", "Si", "Pd", "Pd", "Si", "Pd", "Pd", "Si", "Si", "Pd", "Pd", "Pd", "Pd", "Pd", "Al", "Al", "As", "As", "Pd", "As", "Al", "Al", "Al", "Al", "Al", "As", "Al", "As", "As", "As", "As", "As", "As", "As", "Al", "Al", "Al", "Al", "Al", "Al", "Al", "Al", "As", "As", "As", "As", "Al", "As", "Al", "As", "Al", "As", "Al", "As", "Al", "As", "Al", "As", "Al", "As", "Al", "As", "Al", "As", "Al", "As", "Al", "As", "Al", "As", "Al", "As", "Al", "As", "Al", "As", "Al", "As", "Al", "As", "Al", "As", "Al", "As", "Al", "As", "Al", "As", "Al", "As", "Al", "As", "Al", "As", "Al", "As", "Al", "As", "Al", "As", "Al", "As", "As", "As", "As", "As", "Al", "Al", "Al", "Al", "Al", "Al", "Al", "As", "As", "As", "As", "Al", "Al", "As", "As", "Pd", "Al", "As", "Al", "Al", "Pd", "Pd", "Pd", "Si", "Pd", "Pd", "Pd", "Pd", "Si", "Pd", "Si", "Pd", "Si", "Pd", "Pd", "Pd", "Pd", "Pd", "Pd", "Si", "Si", "Si", "Si", "Pd", "Pd", "Pd", "Pd", "Pd", "Pd", "Pd", "Pd", "Si", "Si", "Si", "Si", "Pd", "Pd", "Pd", "Pd", "Si", "Si", "Si", "Si", "Pd", "Pd", "Pd", "Pd", "Pd", "Pd", "Pd", "Pd", "Pd", "Pd", "Pd", "Pd", "Si", "Si", "Si", "Si", "Pd", "Pd", "Pd", "Pd", "Pd", "Pd", "Pd", "Pd", "Si", "Si", "Si", "Si"], "cartesian_positions_angstrom": [[1.3, 5.835, -17.721], [-0.763, 2.758, -17.829], [-5.742, 7.364, -17.614], [-7.866, 4.158, -17.612], [1.62, 3.042, -16.393], [3.519, 6.116, -16.246], [-0.234, 4.68, -16.439], [-5.313, 4.607, -16.536], [-3.505, 7.358, -16.047], [-7.308, 6.119, -16.31], [-2.593, 4.639, -16.288], [-0.783, 7.135, -16.276], [-5.304, 9.03, -15.794], [-2.465, 2.13, -16.209], [-9.721, 5.722, -15.982], [-7.643, 9.041, -15.951], [-3.368, 9.95, -14.675], [-5.93, 7.066, -14.57], [-0.749, 3.16, -14.667], [-4.035, 5.459, -14.273], [-7.588, 10.97, -14.12], [-10.212, 7.464, -14.087], [-2.039, 7.223, -13.983], [-3.607, 2.932, -14.226], [2.185, 6.579, -13.872], [-0.128, 5.632, -14.01], [-8.07, 6.373, -13.634], [-6.04, 8.236, -12.292], [-2.03, 2.78, -12.092], [-2.058, 8.681, -12.004], [-7.918, 9.843, -11.984], [-10.031, 8.609, -11.938], [-8.176, 4.273, -12.116], [-4.02, 4.33, -12.013], [-0.062, 4.248, -11.968], [-6.008, 7.068, -10.085], [-2.001, 1.391, -10.053], [-2.009, 7.156, -10.046], [-10.017, 7.1, -10.012], [-7.993, 11.347, -10.039], [-8.024, 5.662, -10.044], [-0.028, 5.718, -9.988], [-3.983, 5.721, -9.978], [-6.029, 8.497, -8.055], [-1.998, 2.817, -8.038], [-10.031, 8.528, -8.01], [-2.007, 8.532, -8.013], [-8.022, 9.932, -8.031], [-8.038, 4.248, -8.04], [-0.008, 4.256, -8.025], [-3.993, 4.245, -8.028], [-8.028, 5.676, -6.021], [-6.021, 7.095, -6.021], [-4.014, 5.676, -6.021], [-2.007, 7.095, -6.021], [-12.041, 5.676, -6.021], [-10.034, 7.095, -6.021], [0.0, 5.676, -6.021], [-2.007, 1.419, -6.021], [-6.021, 8.514, -4.014], [-8.028, 4.257, -4.014], [-6.021, 2.838, -4.014], [-4.014, 4.257, -4.014], [-10.034, 8.514, -4.014], [-8.028, 9.934, -4.014], [-2.007, 2.838, -4.014], [0.0, 4.257, -4.014], [-8.028, 5.676, -2.007], [-6.021, 7.095, -2.007], [-4.014, 5.676, -2.007], [-2.007, 7.095, -2.007], [0.0, 0.0, -2.007], [-10.034, 7.095, -2.007], [0.0, 5.676, -2.007], [-2.007, 1.419, -2.007], [-6.021, 8.514, 0.0], [-8.028, 4.257, 0.0], [-6.021, 2.838, 0.0], [-4.014, 4.257, 0.0], [-10.034, 8.514, 0.0], [-8.028, 9.934, 0.0], [-2.007, 2.838, 0.0], [0.0, 4.257, 0.0], [-8.028, 5.676, 2.007], [-6.021, 7.095, 2.007], [-4.014, 5.676, 2.007], [-2.007, 7.095, 2.007], [-12.041, 5.676, 2.007], [-10.034, 7.095, 2.007], [0.0, 5.676, 2.007], [-2.007, 1.419, 2.007], [-6.021, 8.514, 4.014], [-8.028, 4.257, 4.014], [-6.021, 2.838, 4.014], [-4.014, 4.257, 4.014], [2.007, 2.838, 4.014], [-8.028, 9.934, 4.014], [-2.007, 2.838, 4.014], [0.0, 4.257, 4.014], [-8.028, 5.676, 6.021], [-6.021, 7.095, 6.021], [-4.014, 5.676, 6.021], [-2.007, 7.095, 6.021], [-12.041, 5.676, 6.021], [-10.034, 7.095, 6.021], [0.0, 5.676, 6.021], [-2.007, 1.419, 6.021], [-0.012, 4.173, 7.966], [-4.023, 4.237, 7.989], [-8.033, 9.933, 8.041], [-8.009, 4.362, 8.151], [-2.04, 8.55, 8.031], [-5.984, 8.577, 7.998], [-10.022, 8.514, 7.998], [-2.033, 2.808, 8.01], [-4.052, 5.808, 9.845], [-0.042, 5.577, 9.926], [-8.035, 11.353, 10.043], [-1.961, 7.039, 9.986], [-2.082, 1.338, 10.01], [-10.0, 7.165, 10.091], [-6.001, 7.263, 10.066], [-7.99, 5.675, 10.391], [-5.231, 9.082, 11.626], [-4.346, 4.412, 11.799], [-0.251, 4.092, 11.877], [-10.46, 5.478, 11.989], [-2.431, 2.812, 11.988], [-8.31, 9.523, 12.016], [-1.612, 7.948, 12.25], [1.41, 2.297, 12.426], [-7.025, 4.441, 12.542], [2.475, 6.038, 12.7], [-4.41, 7.202, 12.865], [0.618, 5.124, 14.001], [-6.624, 9.035, 13.91], [-1.704, 4.575, 14.021], [0.375, 7.572, 14.018], [-8.732, 6.16, 14.116], [-6.437, 6.53, 13.997], [-9.434, 9.139, 14.245], [-4.292, 9.208, 14.352], [-4.474, 4.7, 14.257], [-1.309, 2.135, 14.433], [-11.425, 6.379, 14.481], [-2.333, 7.66, 14.614], [0.325, 3.304, 15.705], [-6.746, 4.768, 15.7], [-4.821, 7.16, 15.718], [2.209, 5.824, 15.762], [-7.824, 10.12, 16.059], [-2.916, 5.623, 15.973], [-9.867, 7.335, 16.018], [-4.823, 3.064, 16.094], [-0.501, 6.042, 16.233], [-7.486, 7.659, 16.211], [-2.364, 3.064, 16.45], [-5.377, 10.022, 16.381], [2.19, 3.72, 17.654], [-4.876, 5.145, 17.69], [0.158, 0.979, 17.521], [-2.901, 8.167, 17.475], [1.566, 6.414, 17.984], [-5.438, 7.875, 17.92], [-0.297, 3.789, 17.99], [-7.365, 5.011, 17.998], [-4.265, 2.276, 18.337], [-7.209, 9.482, 18.349], [-2.163, 5.299, 18.304], [-9.169, 6.59, 18.219], [-1.745, 7.049, 19.946], [-8.862, 8.55, 19.8], [-3.87, 4.368, 19.77], [-10.868, 5.765, 19.762], [2.857, 5.504, 19.809], [-4.101, 6.996, 19.731], [0.816, 2.532, 19.811], [-6.203, 3.851, 19.861], [0.119, 5.438, 19.953], [-6.872, 6.875, 19.774], [-1.875, 2.691, 19.637], [-4.898, 9.818, 19.784], [-4.048, 2.466, 21.324], [-7.207, 9.458, 21.277], [-2.235, 4.992, 21.387], [-9.238, 6.616, 21.273], [1.712, 6.498, 21.721], [-5.238, 8.033, 21.611], [-0.403, 3.47, 21.707], [-7.42, 5.012, 21.606], [-2.659, 7.742, 22.074], [2.151, 3.757, 21.946], [-4.968, 5.418, 21.864], [0.152, 0.936, 22.111], [-0.339, 5.975, 23.174], [-7.21, 7.15, 23.007], [-2.342, 3.051, 23.454], [-5.388, 10.152, 23.208], [-4.786, 2.739, 23.641], [-7.9, 9.897, 23.57], [-2.784, 5.708, 23.683], [-9.726, 7.369, 23.537]]}, "structure_relaxed_in_r2scan": {"lattice_angstrom": [[4.014, 5.676, 0.0], [-12.041, 5.676, 0.0], [-5.849, 1.472, 41.615]], "species": ["Pd", "Pd", "Pd", "Pd", "Pd", "Pd", "Si", "Pd", "Pd", "Si", "Pd", "Pd", "Si", "Si", "Pd", "Pd", "Pd", "Pd", "Pd", "Al", "Al", "As", "As", "Pd", "As", "Al", "Al", "Al", "Al", "Al", "As", "Al", "As", "As", "As", "As", "As", "As", "As", "Al", "Al", "Al", "Al", "Al", "Al", "Al", "Al", "As", "As", "As", "As", "Al", "As", "Al", "As", "Al", "As", "Al", "As", "Al", "As", "Al", "As", "Al", "As", "Al", "As", "Al", "As", "Al", "As", "Al", "As", "Al", "As", "Al", "As", "Al", "As", "Al", "As", "Al", "As", "Al", "As", "Al", "As", "Al", "As", "Al", "As", "Al", "As", "Al", "As", "Al", "As", "Al", "As", "Al", "As", "Al", "As", "Al", "As", "Al", "As", "As", "As", "As", "As", "Al", "Al", "Al", "Al", "Al", "Al", "Al", "As", "As", "As", "As", "Al", "Al", "As", "As", "Pd", "Al", "As", "Al", "Al", "Pd", "Pd", "Pd", "Si", "Pd", "Pd", "Pd", "Pd", "Si", "Pd", "Si", "Pd", "Si", "Pd", "Pd", "Pd", "Pd", "Pd", "Pd", "Si", "Si", "Si", "Si", "Pd", "Pd", "Pd", "Pd", "Pd", "Pd", "Pd", "Pd", "Si", "Si", "Si", "Si", "Pd", "Pd", "Pd", "Pd", "Si", "Si", "Si", "Si", "Pd", "Pd", "Pd", "Pd", "Pd", "Pd", "Pd", "Pd", "Pd", "Pd", "Pd", "Pd", "Si", "Si", "Si", "Si", "Pd", "Pd", "Pd", "Pd", "Pd", "Pd", "Pd", "Pd", "Si", "Si", "Si", "Si"], "cartesian_positions_angstrom": [[1.231, 5.937, -17.723], [-0.793, 2.777, -17.873], [-5.764, 7.387, -17.571], [-7.897, 4.178, -17.599], [1.618, 3.045, -16.467], [3.495, 6.1, -16.319], [-0.242, 4.678, -16.481], [-5.34, 4.67, -16.578], [-3.511, 7.428, -16.04], [-7.339, 6.158, -16.289], [-2.61, 4.704, -16.216], [-0.785, 7.165, -16.199], [-5.343, 9.073, -15.772], [-2.49, 2.198, -16.228], [-9.757, 5.757, -15.989], [-7.682, 9.027, -15.963], [-3.378, 9.982, -14.701], [-5.927, 7.095, -14.552], [-0.715, 3.1, -14.746], [-4.101, 5.477, -14.191], [-7.6, 11.014, -14.148], [-10.183, 7.492, -14.097], [-2.087, 7.133, -13.958], [-3.577, 2.98, -14.196], [2.208, 6.561, -13.878], [-0.108, 5.59, -14.051], [-8.045, 6.381, -13.603], [-6.006, 8.216, -12.287], [-1.998, 2.77, -12.102], [-2.067, 8.639, -12.005], [-7.879, 9.837, -12.008], [-10.006, 8.626, -11.944], [-8.163, 4.252, -12.119], [-4.03, 4.264, -11.969], [-0.041, 4.255, -11.958], [-6.002, 7.058, -10.071], [-1.987, 1.388, -10.058], [-2.017, 7.14, -10.036], [-10.003, 7.107, -10.02], [-7.979, 11.343, -10.062], [-8.015, 5.653, -10.052], [-0.025, 5.718, -9.993], [-3.987, 5.698, -9.975], [-6.024, 8.49, -8.058], [-1.992, 2.816, -8.044], [-10.021, 8.526, -8.019], [-2.01, 8.526, -8.017], [-8.012, 9.94, -8.036], [-8.038, 4.25, -8.033], [0.001, 4.256, -8.02], [-3.995, 4.239, -8.013], [-8.028, 5.676, -6.021], [-6.021, 7.095, -6.021], [-4.014, 5.676, -6.021], [-2.007, 7.095, -6.021], [-12.041, 5.676, -6.021], [-10.034, 7.095, -6.021], [0.0, 5.676, -6.021], [-2.007, 1.419, -6.021], [-6.021, 8.514, -4.014], [-8.028, 4.257, -4.014], [-6.021, 2.838, -4.014], [-4.014, 4.257, -4.014], [-10.034, 8.514, -4.014], [-8.028, 9.934, -4.014], [-2.007, 2.838, -4.014], [0.0, 4.257, -4.014], [-8.028, 5.676, -2.007], [-6.021, 7.095, -2.007], [-4.014, 5.676, -2.007], [-2.007, 7.095, -2.007], [0.0, 0.0, -2.007], [-10.034, 7.095, -2.007], [0.0, 5.676, -2.007], [-2.007, 1.419, -2.007], [-6.021, 8.514, 0.0], [-8.028, 4.257, 0.0], [-6.021, 2.838, 0.0], [-4.014, 4.257, 0.0], [-10.034, 8.514, 0.0], [-8.028, 9.934, 0.0], [-2.007, 2.838, 0.0], [0.0, 4.257, 0.0], [-8.028, 5.676, 2.007], [-6.021, 7.095, 2.007], [-4.014, 5.676, 2.007], [-2.007, 7.095, 2.007], [-12.041, 5.676, 2.007], [-10.034, 7.095, 2.007], [0.0, 5.676, 2.007], [-2.007, 1.419, 2.007], [-6.021, 8.514, 4.014], [-8.028, 4.257, 4.014], [-6.021, 2.838, 4.014], [-4.014, 4.257, 4.014], [2.007, 2.838, 4.014], [-8.028, 9.934, 4.014], [-2.007, 2.838, 4.014], [0.0, 4.257, 4.014], [-8.028, 5.676, 6.021], [-6.021, 7.095, 6.021], [-4.014, 5.676, 6.021], [-2.007, 7.095, 6.021], [-12.041, 5.676, 6.021], [-10.034, 7.095, 6.021], [0.0, 5.676, 6.021], [-2.007, 1.419, 6.021], [0.025, 4.18, 7.969], [-3.988, 4.283, 8.009], [-8.003, 9.894, 8.016], [-7.957, 4.372, 8.124], [-1.991, 8.571, 8.004], [-5.924, 8.57, 8.025], [-10.006, 8.477, 8.03], [-2.014, 2.84, 7.991], [-3.958, 5.847, 9.892], [0.014, 5.602, 9.921], [-8.017, 11.312, 9.993], [-1.881, 7.091, 9.956], [-2.019, 1.358, 9.949], [-9.919, 7.058, 10.055], [-5.89, 7.314, 10.163], [-7.84, 5.669, 10.36], [-5.119, 9.257, 11.761], [-4.2, 4.457, 11.872], [-0.175, 4.111, 11.88], [-10.624, 5.533, 12.018], [-2.348, 2.769, 11.972], [-8.422, 9.6, 12.105], [-1.629, 8.042, 12.203], [1.53, 2.338, 12.364], [-6.924, 4.548, 12.57], [2.35, 6.031, 12.786], [-4.631, 7.103, 12.799], [0.538, 5.143, 14.09], [-6.65, 9.108, 13.946], [-1.769, 4.62, 13.941], [0.287, 7.571, 13.97], [-8.813, 5.994, 14.174], [-6.585, 6.62, 14.092], [-9.462, 9.033, 14.416], [-4.29, 9.159, 14.319], [-4.483, 4.671, 14.328], [-1.399, 2.163, 14.438], [-11.48, 6.474, 14.498], [-2.422, 7.634, 14.516], [0.216, 3.329, 15.718], [-6.773, 4.73, 15.71], [-4.866, 7.159, 15.706], [2.164, 5.842, 15.79], [-7.802, 10.138, 16.053], [-2.964, 5.638, 15.985], [-9.904, 7.235, 16.069], [-4.911, 3.007, 16.08], [-0.565, 6.09, 16.219], [-7.534, 7.659, 16.244], [-2.466, 3.078, 16.395], [-5.348, 9.894, 16.43], [2.191, 3.628, 17.573], [-4.918, 5.124, 17.685], [0.146, 0.96, 17.504], [-2.909, 8.118, 17.471], [1.541, 6.476, 17.999], [-5.493, 7.85, 17.929], [-0.338, 3.786, 18.009], [-7.43, 4.919, 18.024], [-4.297, 2.31, 18.35], [-7.215, 9.523, 18.383], [-2.216, 5.277, 18.301], [-9.204, 6.521, 18.26], [-1.8, 7.047, 19.925], [-8.881, 8.559, 19.777], [-3.921, 4.393, 19.791], [-10.923, 5.785, 19.835], [2.803, 5.473, 19.778], [-4.153, 7.031, 19.728], [0.806, 2.558, 19.785], [-6.243, 3.851, 19.886], [0.07, 5.468, 19.909], [-6.918, 6.92, 19.801], [-1.889, 2.702, 19.61], [-4.93, 9.853, 19.924], [-4.072, 2.43, 21.302], [-7.262, 9.465, 21.326], [-2.244, 4.934, 21.394], [-9.275, 6.681, 21.306], [1.659, 6.412, 21.73], [-5.302, 8.008, 21.629], [-0.37, 3.484, 21.733], [-7.439, 5.067, 21.633], [-2.649, 7.639, 22.097], [2.113, 3.763, 21.95], [-4.985, 5.457, 21.842], [0.063, 0.994, 22.063], [-0.321, 5.894, 23.209], [-7.223, 7.118, 23.064], [-2.25, 2.844, 23.364], [-5.382, 10.18, 23.235], [-4.738, 2.677, 23.628], [-7.868, 9.824, 23.642], [-2.782, 5.693, 23.672], [-9.681, 7.354, 23.594]]}}, {"contact_face": "(10-10)", "contact_strains_percent": [5.0, -4.2], "area_angstrom2": 91.1, "formula": "Al52As52Pd65Si28", "electron_barrier_eV": 1.15, "hole_barrier_eV": 0.84, "interface_energy_J_per_m2": 1.09, "k_mesh": [4, 2, 1], "largest_force_eV_per_angstrom": 0.072, "relaxation_settled": true, "thickest_mixed_layer_angstrom": 0.8, "contact_atoms": 93, "contact_atoms_over_3.6_angstrom_from_the_semiconductors": 60, "structure_from_the_learned_potential": {"lattice_angstrom": [[4.014, 5.676, 0.0], [-12.041, 5.676, 0.0], [-0.759, -1.47, 40.32]], "species": ["Pd", "Pd", "Pd", "Pd", "Pd", "Si", "Pd", "Pd", "Pd", "Si", "Pd", "Si", "Pd", "Pd", "Si", "Pd", "Pd", "Pd", "Pd", "Al", "Pd", "Al", "Pd", "Al", "Al", "As", "As", "As", "As", "As", "As", "As", "As", "Al", "Al", "Al", "Al", "Al", "Al", "Al", "Al", "As", "As", "As", "As", "Al", "As", "Al", "As", "Al", "As", "Al", "As", "Al", "As", "Al", "As", "Al", "As", "Al", "As", "Al", "As", "Al", "As", "Al", "As", "Al", "As", "Al", "As", "Al", "As", "Al", "As", "Al", "As", "Al", "As", "Al", "As", "Al", "As", "Al", "As", "Al", "As", "Al", "As", "Al", "As", "Al", "As", "Al", "As", "Al", "As", "Al", "As", "Al", "As", "As", "As", "As", "As", "Al", "Al", "Al", "Al", "Al", "Al", "Al", "As", "Al", "As", "As", "As", "As", "As", "As", "Al", "Al", "Al", "As", "Pd", "Al", "Pd", "Pd", "Pd", "Si", "Pd", "Pd", "Pd", "Pd", "Pd", "Si", "Si", "Si", "Pd", "Pd", "Pd", "Pd", "Pd", "Pd", "Pd", "Si", "Si", "Si", "Si", "Pd", "Pd", "Pd", "Pd", "Pd", "Pd", "Pd", "Pd", "Si", "Si", "Si", "Si", "Pd", "Pd", "Pd", "Pd", "Pd", "Pd", "Pd", "Pd", "Pd", "Pd", "Pd", "Pd", "Si", "Si", "Si", "Si", "Pd", "Pd", "Pd", "Pd", "Si", "Si", "Si", "Si", "Pd", "Pd", "Pd", "Pd", "Pd", "Pd", "Pd", "Pd", "Si", "Si", "Si", "Si"], "cartesian_positions_angstrom": [[-3.842, 7.674, -16.221], [-5.69, 5.205, -16.231], [1.34, 3.904, -15.965], [-0.882, 0.605, -15.877], [-8.241, 4.863, -15.104], [0.868, 1.876, -14.762], [-6.036, 7.454, -14.609], [-1.642, 6.543, -14.756], [-1.111, 3.276, -14.732], [-6.292, 3.24, -14.979], [-8.792, 7.829, -14.737], [-4.036, 5.828, -14.461], [-3.939, 3.211, -14.481], [-6.98, 10.099, -14.551], [2.687, 4.51, -14.032], [1.015, 6.256, -13.913], [-5.998, 4.884, -13.314], [-3.553, 7.881, -13.23], [-0.205, 0.795, -12.984], [-9.582, 6.046, -13.119], [-2.444, 4.95, -12.731], [-2.12, 2.489, -12.397], [1.852, 2.715, -12.39], [-6.035, 8.398, -12.321], [-1.095, 7.19, -12.383], [0.038, 4.667, -12.168], [-8.149, 4.417, -11.978], [-8.102, 9.741, -11.892], [-4.393, 3.829, -11.719], [-10.067, 7.17, -10.138], [-6.024, 7.105, -10.122], [-2.005, 1.494, -10.065], [-2.047, 7.02, -10.027], [-8.036, 11.428, -10.0], [-8.065, 5.754, -9.927], [-4.052, 5.614, -10.013], [0.028, 5.703, -9.919], [-6.016, 8.496, -8.068], [-10.016, 8.498, -8.054], [-2.02, 8.507, -8.046], [-1.999, 2.858, -8.02], [-8.02, 9.929, -8.039], [-8.034, 4.25, -8.004], [0.028, 4.228, -7.991], [-4.027, 4.233, -7.993], [-8.028, 5.676, -6.021], [-6.021, 7.095, -6.021], [-4.014, 5.676, -6.021], [-2.007, 7.095, -6.021], [-12.041, 5.676, -6.021], [-10.034, 7.095, -6.021], [0.0, 5.676, -6.021], [-2.007, 1.419, -6.021], [-6.021, 8.514, -4.014], [-8.028, 4.257, -4.014], [-6.021, 2.838, -4.014], [-4.014, 4.257, -4.014], [-10.034, 8.514, -4.014], [-8.028, 9.934, -4.014], [-2.007, 2.838, -4.014], [0.0, 4.257, -4.014], [-8.028, 5.676, -2.007], [-6.021, 7.095, -2.007], [-4.014, 5.676, -2.007], [-2.007, 7.095, -2.007], [0.0, 0.0, -2.007], [-10.034, 7.095, -2.007], [0.0, 5.676, -2.007], [-2.007, 1.419, -2.007], [-6.021, 8.514, 0.0], [-8.028, 4.257, 0.0], [-6.021, 2.838, 0.0], [-4.014, 4.257, 0.0], [-10.034, 8.514, 0.0], [-8.028, 9.934, 0.0], [-2.007, 2.838, 0.0], [0.0, 4.257, 0.0], [-8.028, 5.676, 2.007], [-6.021, 7.095, 2.007], [-4.014, 5.676, 2.007], [-2.007, 7.095, 2.007], [-12.041, 5.676, 2.007], [-10.034, 7.095, 2.007], [0.0, 5.676, 2.007], [-2.007, 1.419, 2.007], [-6.021, 8.514, 4.014], [-8.028, 4.257, 4.014], [-6.021, 2.838, 4.014], [-4.014, 4.257, 4.014], [2.007, 2.838, 4.014], [-8.028, 9.934, 4.014], [-2.007, 2.838, 4.014], [0.0, 4.257, 4.014], [-8.028, 5.676, 6.021], [-6.021, 7.095, 6.021], [-4.014, 5.676, 6.021], [-2.007, 7.095, 6.021], [-12.041, 5.676, 6.021], [-10.034, 7.095, 6.021], [0.0, 5.676, 6.021], [-2.007, 1.419, 6.021], [-8.057, 9.879, 7.987], [-0.023, 4.264, 8.009], [-3.998, 4.254, 8.032], [-7.993, 4.248, 8.052], [-10.074, 8.521, 7.993], [-1.988, 8.514, 8.042], [-2.005, 2.82, 8.062], [-6.003, 8.513, 8.053], [-0.025, 5.788, 9.917], [-3.983, 5.776, 9.964], [-8.118, 11.262, 9.99], [-10.115, 6.933, 9.841], [-7.988, 5.708, 10.03], [-2.006, 1.449, 10.132], [-2.022, 7.217, 10.148], [-5.975, 7.173, 10.139], [-8.018, 9.52, 11.752], [-0.034, 4.428, 11.951], [-4.03, 4.134, 11.878], [-9.443, 7.578, 12.043], [-5.8, 8.568, 12.33], [-2.033, 2.72, 12.373], [-8.155, 4.908, 12.383], [-2.146, 8.541, 12.385], [-1.516, 6.146, 12.918], [-4.176, 6.575, 12.952], [0.407, 2.264, 13.202], [2.332, 5.06, 13.176], [-5.183, 4.532, 14.071], [-2.794, 4.491, 14.444], [-9.575, 6.379, 14.238], [-7.635, 9.053, 14.323], [-6.82, 6.251, 14.222], [-0.589, 7.828, 14.59], [-11.936, 5.893, 14.474], [2.044, 3.17, 14.674], [-2.945, 7.561, 14.708], [-0.008, 4.9, 14.747], [-4.867, 9.022, 14.684], [-1.886, 1.818, 14.728], [-4.625, 6.276, 15.874], [-6.485, 3.869, 16.021], [2.472, 5.049, 16.126], [0.469, 2.11, 16.098], [-8.375, 5.365, 16.214], [-1.415, 3.714, 16.356], [-6.443, 7.984, 16.22], [0.567, 6.588, 16.383], [-3.896, 3.556, 16.941], [-8.88, 7.852, 16.649], [-1.951, 6.381, 16.616], [-6.779, 10.64, 16.482], [-6.562, 6.042, 17.778], [0.793, 4.076, 18.143], [-4.401, 8.544, 17.76], [-1.471, 1.58, 17.922], [-5.953, 2.823, 18.205], [-10.948, 7.26, 18.371], [-3.925, 5.81, 18.139], [-8.847, 10.27, 18.338], [-0.111, 6.936, 18.643], [-9.143, 5.703, 18.586], [-1.926, 4.427, 18.642], [-7.074, 8.702, 18.572], [-7.032, 4.144, 19.942], [-0.106, 2.516, 20.318], [-5.085, 6.854, 19.965], [2.003, 5.613, 20.227], [-4.326, 3.989, 19.954], [-9.387, 8.299, 20.197], [-2.348, 6.878, 20.247], [-7.361, 11.065, 20.138], [-2.436, 2.405, 20.001], [-7.498, 6.704, 20.052], [-0.342, 5.137, 20.262], [-5.307, 9.351, 20.028], [0.067, 7.258, 21.605], [-9.091, 5.579, 21.569], [-2.113, 4.224, 21.642], [-6.953, 8.602, 21.575], [-5.774, 3.163, 21.851], [-10.979, 7.061, 22.092], [-3.946, 5.776, 21.84], [-8.908, 10.119, 22.068], [-1.375, 1.461, 22.635], [-6.448, 5.792, 22.166], [0.572, 4.47, 22.389], [-4.22, 8.382, 22.184], [-3.728, 3.376, 23.753], [-8.97, 7.887, 23.261], [-1.94, 6.604, 23.313], [-6.966, 10.619, 23.583], [0.534, 6.43, 23.988], [-8.334, 5.275, 23.818], [-1.306, 3.78, 23.907], [-6.506, 7.774, 23.837]]}, "structure_relaxed_in_r2scan": {"lattice_angstrom": [[4.014, 5.676, 0.0], [-12.041, 5.676, 0.0], [-0.734, -1.498, 40.342]], "species": ["Pd", "Pd", "Pd", "Pd", "Pd", "Si", "Pd", "Pd", "Pd", "Si", "Pd", "Si", "Pd", "Pd", "Si", "Pd", "Pd", "Pd", "Pd", "Al", "Pd", "Al", "Pd", "Al", "Al", "As", "As", "As", "As", "As", "As", "As", "As", "Al", "Al", "Al", "Al", "Al", "Al", "Al", "Al", "As", "As", "As", "As", "Al", "As", "Al", "As", "Al", "As", "Al", "As", "Al", "As", "Al", "As", "Al", "As", "Al", "As", "Al", "As", "Al", "As", "Al", "As", "Al", "As", "Al", "As", "Al", "As", "Al", "As", "Al", "As", "Al", "As", "Al", "As", "Al", "As", "Al", "As", "Al", "As", "Al", "As", "Al", "As", "Al", "As", "Al", "As", "Al", "As", "Al", "As", "Al", "As", "As", "As", "As", "As", "Al", "Al", "Al", "Al", "Al", "Al", "Al", "As", "Al", "As", "As", "As", "As", "As", "As", "Al", "Al", "Al", "As", "Pd", "Al", "Pd", "Pd", "Pd", "Si", "Pd", "Pd", "Pd", "Pd", "Pd", "Si", "Si", "Si", "Pd", "Pd", "Pd", "Pd", "Pd", "Pd", "Pd", "Si", "Si", "Si", "Si", "Pd", "Pd", "Pd", "Pd", "Pd", "Pd", "Pd", "Pd", "Si", "Si", "Si", "Si", "Pd", "Pd", "Pd", "Pd", "Pd", "Pd", "Pd", "Pd", "Pd", "Pd", "Pd", "Pd", "Si", "Si", "Si", "Si", "Pd", "Pd", "Pd", "Pd", "Si", "Si", "Si", "Si", "Pd", "Pd", "Pd", "Pd", "Pd", "Pd", "Pd", "Pd", "Si", "Si", "Si", "Si"], "cartesian_positions_angstrom": [[-3.862, 7.704, -16.223], [-5.69, 5.189, -16.245], [1.304, 3.929, -15.976], [-0.902, 0.618, -15.885], [-8.257, 4.862, -15.211], [0.847, 1.871, -14.8], [-6.054, 7.421, -14.604], [-1.646, 6.508, -14.722], [-1.132, 3.234, -14.71], [-6.31, 3.228, -14.956], [-8.827, 7.804, -14.767], [-4.047, 5.824, -14.499], [-3.968, 3.218, -14.463], [-6.979, 10.072, -14.556], [2.673, 4.475, -14.032], [1.043, 6.278, -13.945], [-6.021, 4.87, -13.302], [-3.564, 7.852, -13.214], [-0.207, 0.78, -13.011], [-9.582, 6.005, -13.172], [-2.486, 4.894, -12.734], [-2.151, 2.435, -12.396], [1.844, 2.661, -12.407], [-6.012, 8.413, -12.312], [-1.163, 7.232, -12.355], [0.012, 4.739, -12.23], [-8.163, 4.428, -11.96], [-8.083, 9.748, -11.914], [-4.422, 3.841, -11.676], [-10.046, 7.148, -10.115], [-6.001, 7.113, -10.112], [-1.979, 1.479, -10.06], [-2.033, 7.021, -9.977], [-8.008, 11.408, -10.005], [-8.03, 5.748, -9.919], [-4.032, 5.633, -9.984], [0.038, 5.704, -9.941], [-6.012, 8.505, -8.062], [-10.015, 8.498, -8.058], [-2.011, 8.516, -8.028], [-1.992, 2.86, -8.026], [-8.018, 9.928, -8.03], [-8.024, 4.251, -7.993], [0.034, 4.235, -8.0], [-4.018, 4.234, -7.987], [-8.028, 5.676, -6.021], [-6.021, 7.095, -6.021], [-4.014, 5.676, -6.021], [-2.007, 7.095, -6.021], [-12.041, 5.676, -6.021], [-10.034, 7.095, -6.021], [0.0, 5.676, -6.021], [-2.007, 1.419, -6.021], [-6.021, 8.514, -4.014], [-8.028, 4.257, -4.014], [-6.021, 2.838, -4.014], [-4.014, 4.257, -4.014], [-10.034, 8.514, -4.014], [-8.028, 9.934, -4.014], [-2.007, 2.838, -4.014], [0.0, 4.257, -4.014], [-8.028, 5.676, -2.007], [-6.021, 7.095, -2.007], [-4.014, 5.676, -2.007], [-2.007, 7.095, -2.007], [0.0, 0.0, -2.007], [-10.034, 7.095, -2.007], [0.0, 5.676, -2.007], [-2.007, 1.419, -2.007], [-6.021, 8.514, 0.0], [-8.028, 4.257, 0.0], [-6.021, 2.838, 0.0], [-4.014, 4.257, 0.0], [-10.034, 8.514, 0.0], [-8.028, 9.934, 0.0], [-2.007, 2.838, 0.0], [0.0, 4.257, 0.0], [-8.028, 5.676, 2.007], [-6.021, 7.095, 2.007], [-4.014, 5.676, 2.007], [-2.007, 7.095, 2.007], [-12.041, 5.676, 2.007], [-10.034, 7.095, 2.007], [0.0, 5.676, 2.007], [-2.007, 1.419, 2.007], [-6.021, 8.514, 4.014], [-8.028, 4.257, 4.014], [-6.021, 2.838, 4.014], [-4.014, 4.257, 4.014], [2.007, 2.838, 4.014], [-8.028, 9.934, 4.014], [-2.007, 2.838, 4.014], [0.0, 4.257, 4.014], [-8.028, 5.676, 6.021], [-6.021, 7.095, 6.021], [-4.014, 5.676, 6.021], [-2.007, 7.095, 6.021], [-12.041, 5.676, 6.021], [-10.034, 7.095, 6.021], [0.0, 5.676, 6.021], [-2.007, 1.419, 6.021], [-8.044, 9.892, 7.984], [-0.019, 4.272, 8.002], [-3.999, 4.259, 8.017], [-7.99, 4.272, 8.055], [-10.066, 8.536, 7.978], [-1.991, 8.527, 8.041], [-2.005, 2.83, 8.057], [-5.993, 8.527, 8.056], [-0.006, 5.785, 9.916], [-3.967, 5.76, 9.96], [-8.11, 11.276, 9.986], [-10.11, 6.956, 9.816], [-7.977, 5.762, 10.022], [-2.001, 1.46, 10.121], [-2.015, 7.201, 10.118], [-5.94, 7.185, 10.137], [-8.003, 9.522, 11.724], [-0.054, 4.43, 11.944], [-4.026, 4.165, 11.894], [-9.515, 7.656, 12.036], [-5.762, 8.63, 12.3], [-2.017, 2.749, 12.348], [-8.171, 4.988, 12.376], [-2.16, 8.483, 12.396], [-1.547, 6.11, 12.943], [-4.215, 6.577, 12.967], [0.388, 2.273, 13.219], [2.289, 4.98, 13.178], [-5.2, 4.49, 14.082], [-2.802, 4.477, 14.435], [-9.615, 6.296, 14.182], [-7.625, 9.058, 14.297], [-6.853, 6.21, 14.294], [-0.615, 7.798, 14.591], [-11.995, 5.895, 14.487], [2.074, 3.117, 14.656], [-2.963, 7.562, 14.717], [-0.04, 4.915, 14.802], [-4.88, 9.007, 14.686], [-1.901, 1.791, 14.727], [-4.633, 6.293, 15.86], [-6.508, 3.851, 16.048], [2.439, 5.015, 16.137], [0.474, 2.151, 16.105], [-8.414, 5.366, 16.199], [-1.434, 3.688, 16.344], [-6.462, 8.032, 16.221], [0.57, 6.605, 16.403], [-3.9, 3.547, 16.905], [-8.869, 7.82, 16.611], [-1.976, 6.423, 16.644], [-6.8, 10.64, 16.485], [-6.592, 6.084, 17.728], [0.855, 4.028, 18.219], [-4.391, 8.486, 17.773], [-1.454, 1.562, 17.931], [-5.926, 2.808, 18.22], [-10.938, 7.26, 18.381], [-3.947, 5.763, 18.122], [-8.832, 10.3, 18.352], [-0.094, 6.924, 18.662], [-9.155, 5.687, 18.581], [-1.91, 4.404, 18.629], [-7.091, 8.703, 18.58], [-7.034, 4.125, 19.91], [-0.099, 2.5, 20.339], [-5.078, 6.824, 19.94], [2.02, 5.606, 20.264], [-4.326, 3.968, 19.947], [-9.383, 8.244, 20.222], [-2.344, 6.872, 20.24], [-7.346, 11.043, 20.178], [-2.426, 2.397, 20.027], [-7.481, 6.662, 20.031], [-0.317, 5.103, 20.259], [-5.312, 9.331, 20.036], [0.048, 7.258, 21.598], [-9.064, 5.571, 21.579], [-2.12, 4.258, 21.628], [-6.952, 8.537, 21.579], [-5.785, 3.146, 21.845], [-10.954, 7.053, 22.094], [-3.928, 5.825, 21.844], [-8.917, 10.066, 22.075], [-1.386, 1.489, 22.652], [-6.408, 5.735, 22.153], [0.554, 4.519, 22.434], [-4.193, 8.359, 22.148], [-3.692, 3.331, 23.776], [-8.972, 7.886, 23.314], [-1.923, 6.592, 23.365], [-6.997, 10.638, 23.541], [0.546, 6.461, 23.994], [-8.293, 5.272, 23.81], [-1.316, 3.792, 23.888], [-6.52, 7.719, 23.84]]}}], "notes_on_the_results": {"notes": ["the search could add or remove atoms at the chemical potentials given, as if from a reservoir, and the interface energy includes what that gained; had the two crystals been their only source, with pure elements left over, the same cells would give 1.52 J/m², or less if those elements reacted in turn"]}, "run_times": ["structure search with the learned potential PET-MAD, 3 runs (197 to 271 atoms): 860 to 1,647 s each on 16 vCPUs (AMD EPYC).", "r²SCAN relaxation in our DFT code (271 atoms): 754 s on 60 vCPUs (AMD EPYC).", "r²SCAN single point in our DFT code (271 atoms): 1,010 s on 60 vCPUs (Intel Xeon).", "r²SCAN relaxation in our DFT code, 2 runs (197 to 202 atoms): 341 to 560 s each on 16 vCPUs (Intel Xeon).", "r²SCAN single point in our DFT code (202 atoms): 129 s on 60 vCPUs (Intel Xeon).", "r²SCAN single point in our DFT code (197 atoms): 318 s on 16 vCPUs (Intel Xeon)."]}